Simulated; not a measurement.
{"formula": "Nb5Se8", "space_group": "C2/m", "property": "Bader charges", "method": {"name": "r²SCAN+rVV10, with Bader's analysis of the density", "program": "our DFT code", "known_error": "In our tests on over 100 crystals, our DFT code's and VASP's mean charges of an element differed by 0.01 e in the median, and by about 0.3 e at most, in perchlorates, where our DFT code's match a calculation with all the electrons."}, "notes": ["Sites are numbered by element in the order of the structure's list, and are given only where an element's atoms differ by 0.05 e or more.", "A Bader charge is not an oxidation state: in a salt it's usually smaller, and in an alloy it also counts how the atoms share the space.", "Our own script averages the atoms' charges, and gives any maximum of the density on a bond between two like atoms of a non-metal or metalloid to those atoms.", "Electrons between the atoms, as in an electride, count as an atom's unless the density has a maximum there.", "The remaining notes are on the crystal's structure and ground state.", "r²SCAN+rVV10 can give a metal moments that are too large, or that the real one lacks, and can choose the wrong order."], "caution": "The crystal's structure or ground state is in some doubt; see the notes after the results.", "structure": {"cell": {"a": 26.672, "b": 3.436, "c": 6.04, "beta": 102.4}, "sites": [["Nb", "2a", 0, 0, 0], ["Nb", "4i", 0.1287, 0, 0.1254], ["Nb", "4i", 0.3713, 0, 0.3601], ["Se", "4i", 0.0633, 0, 0.7319], ["Se", "4i", 0.1929, 0, 0.8613], ["Se", "4i", 0.3087, 0, 0.6409], ["Se", "4i", 0.4362, 0, 0.7545]], "relaxed_in": "r²SCAN+rVV10", "starting_structure": "a calculated one, made by putting other elements into a structure from the Materials Project or the Crystallography Open Database and relaxing it with the learned potential PET-OMat"}, "values": {"mean_charges_e": {"Nb": 1.37, "Se": -0.86}, "charges_of_unlike_sites_e": {"Se1": -0.93, "Se2": -0.72, "Se3": -0.74, "Se4": -1.03}, "mean_basin_volumes_Å3": {"Nb": 14.5, "Se": 24.7}}, "ground_state": {"method": "r²SCAN+rVV10", "program": "our DFT code", "energy_above_hull_meV_per_atom": 36, "magnetic_order": "antiferromagnetic"}, "notes_on_the_results": {"notes": ["The remaining notes are on the crystal's structure and ground state.", "The crystal lies 36 meV per atom above another structure of this formula, one built by analogy with a form of Nb₄VSe₈, in space group P6_3/mmc."]}, "run_times": {"this_property": ["Our DFT code, r²SCAN+rVV10 single point with Bader charges (26 atoms, 180 k-points, spin-polarised): 3.4 min on 16 vCPUs (AMD EPYC)."]}}